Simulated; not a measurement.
{"material": "amorphous SiO₂/largely crystalline HfO₂ with an oxide layer of 75% Eu and 25% La", "family": "dipole layers between amorphous silica and largely crystalline hafnia", "design": {"dopant": "Eu", "codopant": "La", "share": 25}, "added_cations_1e14_per_cm2": {"Eu": 5.44, "La": 1.81}, "method": "Learned potentials made this structure. NEP89 quenched the two films, and PET-MAD relaxed them, and then, with every mass set to 25 u, melted the middle of the stack at 5000 K, held it at 3200 K for 4.5 ps, cooled it to 1400 K in 9 ps and then to 100 K, and relaxed it. r²SCAN in VASP at 420 eV (PAW, Γ point, dipole correction) then relaxed it for up to 12 steps, towards 0.12 eV/Å. Atoms tagged 0 stayed where the potentials put them, and those tagged 2 moved as one body. A threshold shift is the vacuum step of a blank, which is the same stack with a layer of HfO₂, less this stack's. The learned potential is poor for open 4f shells, so it melted Y in place of Eu, and only the DFT relaxation tells the two apart. There Eu is trivalent, with its 4f electrons held in the core, so their levels are left out of the gap. Our DFT code has no PAW file of Eu, Gd or Yb with 4f in the core, so VASP calculated these cells. The undoped ones are our DFT code's.", "check_against_measurements": "This method missed its check: for six elements, differences between mean shifts were 0.32 V off, where 0.25 was allowed and predicting no change gives 0.44. That supports a large change's direction, and not its size. The other quantities are unchecked. No measured shift was compared for Eu.", "limits": "There is no silicon channel, gate metal or fixed charge, and the layer was put at the interface by hand. The potentials have no explicit long-range electrostatics. PET-MAD's energies favour large dipoles more than r²SCAN's do, so it probably exaggerates differences between layers. The slab's free faces can set its gap. The melt's height is fixed by an assumed volume for each oxide, which the added thickness mostly repeats.", "note": "This is one small glass. Its step scatters from glass to glass by 0.6 to 1.2 V, depending on the layer, so only the mean of many is a prediction. A state's shares are of its weight inside VASP's PAW spheres, and another division would give other shares.", "zero_of_the_shifts": "The blank only adds HfO₂ to HfO₂, which should shift nothing, yet its vacuum step lies 0.26 ± 0.05 V from that of the stack with no layer, for an unknown cause. So the zero of these shifts is unsure by about that much, and those from the blank were mostly more negative than the measured ones.", "threshold_shift_of_all_cells_V": {"mean": -0.453, "standard_error": 0.068, "cells": 128, "mean_from_the_stack_with_no_layer": -0.188}, "r2SCAN": {"vacuum_step_hafnia_less_silica_eV": -2.002, "slab_gap_eV": 3.709, "highest_filled_state_shares": {"O": 0.87, "Si": 0.0, "Hf": 0.08, "Eu": 0.02, "La": 0.02}, "lowest_empty_state_shares": {"O": 0.14, "Si": 0.0, "Hf": 0.86, "Eu": 0.0, "La": 0.0}, "threshold_shift_V": 0.307, "largest_force_left_eV_per_angstrom": 0.346, "dopants": {"Eu": {"effective_coordination_number": 4.74, "oxygen_bond_angstrom": 2.285, "share_of_its_oxygens_on_Si": 0.65, "share_of_its_oxygens_on_Hf": 0.35}, "La": {"effective_coordination_number": 5.55, "oxygen_bond_angstrom": 2.423, "share_of_its_oxygens_on_Si": 0.46, "share_of_its_oxygens_on_Hf": 0.54}}, "Si_O_Si_bridges": 41, "oxygens_on_one_Si": 14, "O_O_bonds": 0}, "structure_from_the_learned_potentials": {"cell_angstrom": [10.5, 10.5, 29.0], "elements": "O O O O O Si Si O O O O O O O Si O O Si O O O Si Si Si Si O O Si O O O Si O Si O O O O O O O Si O O O Si O Si O O Si Si O O Si O Si O O Si Si O O O Si O Si O O Si O Si O O O O Hf Hf O Hf Hf O O O O O O O O Hf O O Hf Hf O Hf O Hf Hf O O O Hf O Hf Hf O Hf O Hf O O O O Hf O Hf Hf O Hf O Hf O Hf O O O O O O O O O O O O O O O Hf Hf Hf O O Eu Eu Eu O O O O Eu O O La O Eu O Eu O La O O O", "tags": "00010000110000011110000101110100111110010010011010111110110100111001111021121221221111122221212221111121122211212212122211121112221211222121211211111111111111111111", "positions_angstrom": [[8.595, 2.858, 5.016], [7.49, 2.323, 7.326], [4.572, 2.184, 7.61], [3.529, 7.275, 11.9], [8.938, 7.068, 8.267], [7.246, 3.088, 5.917], [4.482, 1.883, 6.021], [7.182, 4.684, 6.199], [7.599, 3.332, 11.685], [4.527, 0.16, 9.411], [0.291, 10.341, 7.68], [3.583, 8.041, 5.564], [9.866, 8.601, 5.974], [5.073, 6.066, 6.128], [10.054, 2.414, 5.618], [1.172, 2.993, 10.412], [1.987, 5.104, 11.926], [4.726, 1.769, 9.196], [3.637, 2.48, 10.169], [5.875, 2.416, 5.337], [7.478, 7.368, 6.166], [3.532, 6.531, 6.168], [8.811, 2.454, 8.248], [4.293, 8.225, 13.055], [6.568, 6.095, 6.702], [8.775, 3.696, 9.275], [1.987, 0.624, 9.618], [5.027, 5.5, 13.754], [2.935, 6.519, 7.688], [3.463, 5.313, 9.824], [10.207, 0.818, 5.28], [3.209, 9.513, 6.152], [4.703, 5.006, 12.193], [10.441, 8.304, 13.834], [2.158, 1.326, 12.261], [3.585, 5.472, 14.528], [9.016, 1.15, 9.148], [2.65, 5.409, 5.354], [6.499, 6.269, 8.324], [6.166, 2.195, 9.807], [4.184, 0.282, 5.776], [2.167, 3.931, 5.895], [0.983, 5.534, 9.547], [8.343, 9.506, 7.793], [10.048, 2.59, 7.228], [7.636, 6.858, 9.321], [5.476, 1.811, 12.385], [9.527, 10.202, 8.69], [7.933, 5.776, 10.503], [0.786, 3.398, 5.192], [3.493, 5.687, 11.41], [2.25, 1.79, 10.741], [9.882, 9.292, 9.991], [2.621, 8.706, 10.122], [0.882, 4.487, 10.849], [2.064, 4.099, 7.53], [3.057, 9.939, 9.234], [3.212, 8.719, 14.124], [1.741, 9.798, 5.556], [8.506, 4.301, 10.746], [8.673, 8.107, 6.998], [3.147, 9.31, 7.754], [9.928, 4.575, 11.522], [5.275, 9.592, 12.767], [5.367, 0.672, 13.57], [3.262, 2.797, 5.49], [2.335, 5.307, 8.6], [7.136, 8.133, 10.119], [7.638, 0.688, 11.486], [6.72, 1.968, 11.32], [8.257, 2.447, 16.79], [0.245, 10.005, 6.09], [3.967, 2.718, 23.918], [10.428, 0.817, 18.041], [5.114, 2.73, 20.423], [1.526, 2.717, 23.978], [9.454, 1.02, 19.808], [2.675, 4.466, 23.552], [9.175, 7.966, 21.964], [1.298, 9.768, 18.092], [0.087, 6.216, 22.454], [9.216, 9.721, 23.914], [8.068, 10.013, 19.591], [4.871, 6.263, 20.192], [2.294, 5.558, 19.444], [5.078, 9.652, 20.337], [7.559, 4.765, 18.603], [9.215, 2.721, 23.916], [6.774, 2.718, 23.971], [2.674, 0.966, 23.551], [6.455, 0.969, 22.153], [5.568, 6.363, 16.568], [7.921, 4.468, 23.545], [3.745, 4.259, 19.788], [1.526, 9.715, 23.977], [0.088, 2.718, 22.448], [9.178, 0.974, 21.96], [10.399, 2.73, 16.378], [4.08, 1.046, 19.847], [8.053, 2.445, 19.532], [7.392, 7.62, 19.051], [10.464, 2.735, 20.368], [2.674, 7.965, 23.554], [4.079, 0.917, 14.511], [0.893, 6.239, 18.206], [5.336, 6.219, 22.444], [6.451, 4.469, 22.154], [7.922, 7.967, 23.546], [5.369, 7.157, 13.674], [6.632, 2.871, 18.032], [3.927, 0.969, 21.966], [0.386, 6.81, 13.45], [6.775, 6.219, 23.969], [3.968, 9.721, 23.923], [9.161, 8.162, 19.808], [3.926, 7.972, 21.967], [3.67, 8.11, 19.826], [7.924, 0.969, 23.543], [1.203, 0.967, 22.162], [0.09, 9.716, 22.447], [10.017, 6.224, 20.117], [9.221, 4.252, 19.706], [3.057, 2.48, 18.873], [5.337, 2.718, 22.445], [1.845, 3.113, 15.875], [10.306, 8.11, 18.16], [10.378, 4.395, 18.079], [1.201, 4.469, 22.166], [1.528, 6.216, 23.984], [3.97, 6.219, 23.92], [10.497, 9.712, 20.321], [6.775, 9.719, 23.972], [2.658, 10.038, 19.585], [10.394, 1.199, 15.105], [9.172, 4.474, 21.961], [3.924, 4.472, 21.964], [9.216, 6.218, 23.925], [5.044, 4.333, 18.326], [1.203, 7.962, 22.165], [6.418, 9.529, 18.55], [5.336, 9.719, 22.448], [6.071, 6.173, 18.384], [6.969, 9.494, 16.755], [6.452, 7.969, 22.155], [1.811, 0.173, 14.169], [7.405, 3.058, 14.794], [3.634, 2.034, 16.49], [0.316, 8.954, 15.273], [5.718, 2.764, 16.258], [2.317, 7.884, 18.298], [5.524, 0.986, 18.397], [1.287, 5.04, 14.51], [0.736, 9.279, 12.748], [8.837, 8.638, 13.574], [3.656, 7.404, 16.128], [6.299, 4.705, 14.223], [7.52, 9.18, 11.871], [1.561, 6.123, 16.371], [0.869, 8.1, 10.963], [6.834, 0.79, 14.291], [8.674, 10.176, 15.541], [4.899, 8.13, 18.29], [9.786, 3.974, 15.018], [2.42, 0.047, 16.687]]}, "structure_after_r2SCAN": {"cell_angstrom": [10.5, 10.5, 29.0], "elements": "O O O O O Si Si O O O O O O O Si O O Si O O O Si Si Si Si O O Si O O O Si O Si O O O O O O O Si O O O Si O Si O O Si Si O O Si O Si O O Si Si O O O Si O Si O O Si O Si O O O O Hf Hf O Hf Hf O O O O O O O O Hf O O Hf Hf O Hf O Hf Hf O O O Hf O Hf Hf O Hf O Hf O O O O Hf O Hf Hf O Hf O Hf O Hf O O O O O O O O O O O O O O O Hf Hf Hf O O Eu Eu Eu O O O O Eu O O La O Eu O Eu O La O O O", "tags": "00010000110000011110000101110100111110010010011010111110110100111001111021121221221111122221212221111121122211212212122211121112221211222121211211111111111111111111", "positions_angstrom": [[8.595, 2.858, 5.016], [7.49, 2.323, 7.326], [4.572, 2.184, 7.61], [3.592, 7.091, 11.703], [8.938, 7.068, 8.267], [7.246, 3.088, 5.917], [4.482, 1.883, 6.021], [7.182, 4.684, 6.199], [7.686, 3.303, 11.669], [4.612, 0.196, 9.383], [0.291, 10.341, 7.68], [3.583, 8.041, 5.564], [9.866, 8.601, 5.974], [5.073, 6.066, 6.128], [10.054, 2.414, 5.618], [1.153, 2.996, 10.194], [2.114, 4.885, 11.838], [4.766, 1.807, 9.176], [3.672, 2.508, 10.147], [5.875, 2.416, 5.337], [7.478, 7.368, 6.166], [3.532, 6.531, 6.168], [8.811, 2.454, 8.248], [4.362, 8.111, 12.791], [6.568, 6.095, 6.702], [8.797, 3.708, 9.263], [2.052, 0.667, 9.475], [5.214, 5.373, 13.574], [2.935, 6.519, 7.688], [3.512, 5.181, 9.722], [10.207, 0.818, 5.28], [3.209, 9.513, 6.152], [4.875, 4.86, 12.014], [10.599, 8.206, 13.855], [2.114, 1.418, 12.123], [3.762, 5.223, 14.326], [9.034, 1.154, 9.135], [2.65, 5.409, 5.354], [6.499, 6.269, 8.324], [6.202, 2.283, 9.758], [4.184, 0.282, 5.776], [2.167, 3.931, 5.895], [1.019, 5.603, 9.572], [8.343, 9.506, 7.793], [10.048, 2.59, 7.228], [7.638, 6.86, 9.323], [5.627, 1.751, 12.344], [9.527, 10.202, 8.69], [8.011, 5.79, 10.506], [0.786, 3.398, 5.192], [3.608, 5.502, 11.3], [2.247, 1.83, 10.598], [9.877, 9.292, 10.006], [2.737, 8.854, 10.248], [0.919, 4.448, 10.778], [2.064, 4.099, 7.53], [3.148, 9.976, 9.217], [3.263, 8.599, 13.846], [1.741, 9.798, 5.556], [8.564, 4.31, 10.736], [8.673, 8.107, 6.998], [3.147, 9.31, 7.754], [10.0, 4.528, 11.519], [5.323, 9.472, 12.483], [5.492, 0.454, 13.37], [3.262, 2.797, 5.49], [2.335, 5.307, 8.6], [7.153, 8.123, 10.14], [7.736, 0.692, 11.302], [6.805, 1.956, 11.225], [8.375, 2.18, 16.502], [0.245, 10.005, 6.09], [3.997, 2.497, 23.512], [10.48, 0.577, 17.64], [5.141, 2.506, 20.041], [1.556, 2.496, 23.573], [9.525, 0.792, 19.417], [2.705, 4.246, 23.147], [9.205, 7.745, 21.558], [1.357, 9.524, 17.58], [0.117, 5.995, 22.048], [9.246, 9.501, 23.508], [8.154, 9.817, 19.024], [4.942, 6.021, 19.841], [2.388, 5.421, 19.108], [5.08, 9.45, 19.958], [7.622, 4.54, 18.242], [9.245, 2.5, 23.511], [6.804, 2.498, 23.566], [2.704, 0.745, 23.146], [6.485, 0.748, 21.747], [5.678, 6.169, 16.237], [7.951, 4.247, 23.14], [3.797, 4.054, 19.424], [1.556, 9.494, 23.571], [0.118, 2.497, 22.042], [9.208, 0.754, 21.555], [10.462, 2.527, 16.111], [4.053, 0.836, 19.464], [8.121, 2.231, 19.192], [7.397, 7.419, 18.723], [10.517, 2.508, 19.976], [2.704, 7.744, 23.148], [4.221, 0.74, 14.304], [0.95, 6.033, 17.869], [5.367, 5.998, 22.038], [6.481, 4.248, 21.749], [7.952, 7.747, 23.14], [5.417, 7.054, 13.479], [6.738, 2.66, 17.684], [3.957, 0.748, 21.561], [0.601, 6.772, 13.334], [6.805, 5.998, 23.564], [3.998, 9.5, 23.518], [9.19, 7.946, 19.41], [3.956, 7.752, 21.561], [3.656, 7.885, 19.446], [7.954, 0.748, 23.138], [1.233, 0.747, 21.757], [0.12, 9.495, 22.042], [10.067, 6.004, 19.752], [9.28, 4.029, 19.341], [3.035, 2.311, 18.591], [5.367, 2.497, 22.039], [1.885, 2.823, 15.49], [10.302, 7.844, 17.785], [10.453, 4.176, 17.739], [1.231, 4.248, 21.761], [1.558, 5.995, 23.579], [4.0, 5.998, 23.515], [10.504, 9.487, 19.952], [6.806, 9.498, 23.566], [2.679, 9.802, 19.163], [10.336, 1.047, 14.808], [9.202, 4.253, 21.556], [3.954, 4.252, 21.558], [9.246, 5.997, 23.52], [5.081, 4.082, 17.937], [1.233, 7.742, 21.759], [6.386, 9.303, 18.22], [5.366, 9.498, 22.043], [6.129, 5.941, 18.04], [6.796, 9.32, 16.406], [6.483, 7.749, 21.749], [1.888, 0.194, 14.001], [7.621, 2.898, 14.369], [3.806, 1.955, 16.196], [0.568, 8.831, 15.302], [5.928, 2.595, 15.886], [2.323, 7.686, 17.909], [5.505, 0.816, 18.027], [1.39, 4.775, 14.21], [0.689, 9.256, 12.707], [8.971, 8.438, 13.727], [3.74, 7.214, 15.784], [6.566, 4.682, 13.991], [7.817, 9.175, 11.868], [1.663, 5.88, 16.076], [0.948, 8.012, 10.931], [7.0, 0.371, 13.993], [8.726, 10.012, 15.543], [4.906, 7.867, 17.959], [9.839, 3.788, 14.765], [2.566, -0.057, 16.388]]}, "run_times": ["melt and quench of 2 cells with the learned potential PET-MAD, 64 runs (164 atoms): 1,841 to 7,386 s each on 4 vCPUs (AMD EPYC, Intel Xeon).", "r²SCAN relaxation in VASP, 128 runs (164 atoms): 1,684 to 7,032 s each on 16 vCPUs (AMD EPYC, Intel Xeon).", "HSE06 single point in VASP, 4 runs (164 atoms): 1,469 to 5,395 s each on 16 vCPUs (AMD EPYC, Intel Xeon)."]}